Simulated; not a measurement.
{"formula": "BaSnGe3O9", "space_group": "P-6c2", "property": "thermal expansion", "method": {"name": "harmonic phonons by finite displacements in r²SCAN", "program": "Our DFT code for the forces and phonopy 4.13 for the interpolation, with our own scripts for the force constants and sums", "known_error": "In our tests of r²SCAN, 11 of 136 crystals with a measured structure had an imaginary mode, and in 7 crystals whose lowest mode was at 20i to 73i cm⁻¹, VASP's lay within 9 cm⁻¹ of it."}, "notes": ["The values leave out spin–orbit coupling.", "The remaining notes are on the crystal's structure and ground state.", "The gap in r²SCAN is typically 20 to 30% too narrow, by our tests."], "values": {"mean_linear_expansion_at_300_K_1e-6_per_K": null}, "structure": {"cell": {"a": 6.927, "c": 10.302}, "sites": [["Ba", "2a", 0, 0, 0], ["Sn", "2c", "1/3", "2/3", 0], ["Ge", "6k", 0.4453, 0.0389, 0.25], ["O", "6k", 0.3979, 0.268, 0.25], ["O", "12l", 0.0989, 0.4092, 0.1091]], "relaxed_in": "r²SCAN", "starting_structure": "a measured one from the Crystallography Open Database"}, "ground_state": {"method": "r²SCAN", "program": "our DFT code", "energy_above_hull_meV_per_atom": 7, "magnetic_order": "none"}, "notes_on_the_results": {"notes": ["No expansion was calculated, since the quasi-harmonic approximation needs every phonon to be real.", "There are imaginary modes at 2 of the 5 wavevectors that were calculated. The lowest calculated mode is 14i cm⁻¹ at K. It has 70% of its kinetic energy on Ba and 22% on O, and moves the atoms mostly along c. Ba moves furthest. So the crystal would probably distort at 0 K, unless zero-point motion prevents it. Heat can make such a structure stable, which harmonic phonons can't show."]}, "run_times": {"this_property": ["Our DFT code, r²SCAN single point, 2 runs (28 atoms): 26 s (36 k-points) and 35 s (48 k-points) on 4 vCPUs (AMD EPYC).", "Our DFT code, r²SCAN single point, 87 runs: from 16 s (28 atoms, 48 k-points) to 74 s (56 atoms, 24 k-points) on 16 vCPUs, summing to 47 min.", "Our DFT code, r²SCAN DFPT permittivity and Born charges with their ground state (28 atoms, 48 k-points, further k-points of its own for the field's response): 41 s on 16 vCPUs (AMD EPYC).", "phonopy, phonon spectrum and thermal properties from given force constants (28 atoms): 6 s on 4 vCPUs (AMD EPYC).", "phonopy, phonon density of states from given force constants (28 atoms): 3 s on 4 vCPUs (AMD EPYC).", "Together these used 13 vCPU-hours."]}}